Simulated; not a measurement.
{"formula": "ScOF", "space_group": "P2_1/c", "property": "electric field gradients and quadrupole couplings", "method": {"name": "r²SCAN", "program": "dft", "known_error": "In our tests on 74 crystals, 83 quadrupole couplings of various elements lay typically 10% from the measured ones, and within 25% four times in five, though small ones can be far off."}, "notes": ["The gradients are for atoms at rest. Vzz is the tensor's principal value of largest size. A coupling is the size of eQVzz/h, for the isotope's tabulated quadrupole moment Q (Stone, IAEA, INDC(NDS)-0833, 2021).", "The remaining notes are on the crystal's structure and ground state.", "The gap in r²SCAN is typically 20 to 30% too narrow, by our tests."], "values": {"sites": {"Sc": {"Vzz_1e21_V_per_m2": 2.28, "asymmetry": 0.63, "Vzz_axis": "at 61° to its shortest bond (to O)", "isotope": "45Sc", "quadrupole_coupling_size_MHz": 12.1, "highest_NQR_line_MHz": 2.48}, "O": {"Vzz_1e21_V_per_m2": -1.01, "asymmetry": 0.35, "isotope": "17O", "quadrupole_coupling_size_MHz": 0.626, "highest_NQR_line_MHz": 0.183}, "F": {"Vzz_1e21_V_per_m2": -4.08, "asymmetry": 0.61}}}, "structure": {"cell": {"a": 5.267, "b": 4.923, "c": 5.695, "beta": 91.49}, "sites": [["Sc", "4e", 0.2169, 0.0096, 0.325], ["O", "4e", 0.0785, 0.2277, 0.595], ["F", "4e", 0.4266, 0.7225, 0.1176]], "relaxed_in": "r²SCAN", "starting_structure": "a calculated one from the Materials Project"}, "ground_state": {"method": "r²SCAN", "program": "dft", "energy_above_hull_meV_per_atom": 70, "magnetic_order": "none"}, "notes_on_the_results": {"notes": ["The remaining notes are on the crystal's structure and ground state.", "The crystal lies 70 meV per atom above another structure of this formula, one from the Materials Project in space group P2_1/c too but with its atoms arranged differently."]}, "run_times": {"this_property": ["r²SCAN single point with electric field gradients (12 atoms, 250 k-points): 12 s on 4 vCPUs (AMD EPYC)."]}}